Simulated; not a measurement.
{"formula": "LiNbO2", "space_group": "P6_3/mmc", "property": "surface energy and band edges", "of": {"face": "(1 0 -1 1)", "terminations": ["Li, with Nb at 0.20 Å beneath it as cut", "Nb, with O at 0.50 Å beneath it as cut"]}, "method": {"name": "r²SCAN on a slab, with HSE06 for the band edges that are marked so", "program": "dft", "known_error": "We haven't tested such a face's values against measurement."}, "notes": ["The surface stress is rough: in our test on one face of a metal, it went from 0.8 to 1.9 N/m with the mesh and the thickness.", "The cut breaks 16.0 Li–O (2.11 Å), 12.8 Nb–Nb (2.90 Å) and 12.8 Nb–O (2.14 Å) bonds per nm², for the two new faces together.", "The slab's two sides differ, so its energy and stress are their means, and any pair of numbers is in the order of the terminations.", "The slab is bare and stoichiometric. A learned potential (PET-OMat) chose its cut and starting positions, from which r²SCAN relaxed it, with its middle held. A reconstruction may have been missed.", "The remaining notes are on the crystal's structure and ground state.", "The gap in r²SCAN is typically 20 to 30% too narrow, by our tests."], "caution": "Some of these results are doubtful; see the notes after them.", "values": {"mean_surface_energy_J_per_m2": 2.02, "ionisation_energy_eV": null, "electron_affinity_eV": null, "mean_tensile_surface_stress_averaged_over_directions_N_per_m": 1.8, "outer_atoms_move_out_from_slab_middle_A": [{"Li": -0.38}, {"Nb": -0.08}]}, "structure": {"cell": {"a": 2.903, "c": 10.436}, "sites": [["Li", "2a", 0, 0, 0], ["Nb", "2c", "1/3", "2/3", 0.25], ["O", "4f", "1/3", "2/3", 0.6232]], "relaxed_in": "r²SCAN", "starting_structure": "a measured one from the Crystallography Open Database", "slab": {"atoms": 64, "thickness_A": 19.6, "surface_cell": {"a": 2.9, "b": 10.83, "gamma": 82.3}}}, "ground_state": {"method": "r²SCAN", "program": "dft", "energy_above_hull_meV_per_atom": 0, "magnetic_order": "none"}, "notes_on_the_results": {"notes": ["Once relaxed, the slab seems to have an electric field inside, which tilts its levels from one face to the other. So its levels are unreliable, and aren't given as values.", "The slab has no gap, because its faces have states of their own or charge passes between them. Moments or a larger reconstruction could open a gap and lower the energy.", "Another cut of this face gives 1.95 J/m²."]}, "run_times": {"this_property": ["The learned potential PET-OMat, first guess at the structure, which DFT may not use (8 atoms): 10 s on 4 vCPUs (AMD EPYC).", "The learned potential PET-OMat, screening and relaxations of candidate slabs, 3 runs (at most 128 atoms): from 46 s (1 face) to 3.2 min (14 faces) on 16 vCPUs (Intel Xeon), summing to 5.1 min.", "r²SCAN relaxation in a fixed cell, 9 runs (cell with vacuum): from 31 s (48 atoms, 40 k-points, 2 steps) to 22 min (64 atoms, 52 k-points, 6 steps) on 16 vCPUs, summing to 56 min.", "r²SCAN single point, 11 runs (cell with vacuum): from 22 s (32 atoms, 60 k-points) to 11 min (64 atoms, 95 k-points) on 16 vCPUs, summing to 29 min.", "r²SCAN single point, 8 runs: from 6 s (8 atoms, 140 k-points) to 97 s (40 atoms, 14 k-points, cell with vacuum) on 4 vCPUs, summing to 5.8 min.", "r²SCAN single point with band energies, 3 runs (cell with vacuum): from 2.1 min (56 atoms, 30 k-points, bands at 27 k-points) to 7.4 min (128 atoms, 15 k-points, bands at 22 k-points) on 16 vCPUs, summing to 12 min.", "r²SCAN single point with band energies, 2 runs (8 atoms, bands at 1 k-point): 3 s (98 k-points) and 4 s (192 k-points) on 4 vCPUs (AMD EPYC).", "HSE06 single point with band energies (8 atoms, 192 k-points, bands at 2 k-points): 14 s on 16 vCPUs (AMD EPYC).", "HSE06 single point, 4 runs (cell with vacuum): from 4.0 min (32 atoms, 24 k-points) to 66 min (80 atoms, 6 k-points) on 16 vCPUs, summing to 88 min.", "Together these used 51 vCPU-hours.", "These runs were for 4 cuts of its faces together."]}}